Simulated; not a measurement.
{"formula": "Ca5Pu3N8", "space_group": "R-3m", "property": "a calculation that gave no result", "of": {"calculation": "the phonons' Boltzmann equation", "settings": {"functional": "r2SCAN", "temperature": 300, "grain": 100}}, "method": {"name": "the phonons' Boltzmann equation, for the crystal as relaxed in r²SCAN", "program": "dft"}, "notes": ["The remaining notes are on the crystal's structure and ground state.", "A partly filled 5f shell has several states in r²SCAN, and a calculation can end in one that is up to 0.1 eV per atom above the lowest, with another gap and another ranking of the magnetic orders. In our tests, r²SCAN's volumes for metals with moments on plutonium ran from 6% too small to 10% too large.", "The ground state's moments on plutonium are the spins alone, without the orbital moments that spin–orbit coupling brings. The real moments on plutonium, and their order, may be quite different, and in many such metals they vanish.", "DFT can miss strong correlation in the 5f bands of plutonium, so the real states at the Fermi level may be quite different.", "r²SCAN can give a metal moments that are too large, or that the real one lacks, and can choose the wrong order."], "caution": "The crystal's structure or ground state is in some doubt; see the notes after the results.", "structure": {"cell": {"a": 6.954, "c": 16.965}, "sites": [["Ca", "3a", 0, 0, 0], ["Ca", "3b", 0, 0, 0.5], ["Ca", "9d", 0.5, 0, 0.5], ["Pu", "9e", 0.5, 0, 0], ["N", "6c", 0, 0, 0.2586], ["N", "18h", 0.1555, 0.8445, 0.5946]], "relaxed_in": "r²SCAN", "starting_structure": "a calculated one from the Alexandria database"}, "ground_state": {"method": "r²SCAN", "program": "dft", "energy_above_hull_meV_per_atom": 2, "magnetic_order": "ferromagnetic", "kind_of_order_is_decided_in_this_method": false}, "notes_on_the_results": {"notes": ["It was stopped before it finished.", "The remaining notes are on the crystal's structure and ground state.", "The magnetic order is undecided, since the lowest states are too close to rank with confidence.", "The ground state's bands, in r²SCAN, touch or overlap only slightly, and that functional can close a real gap.", "Spin–orbit coupling takes the ground state's density of states at the Fermi level from 0.15 to 0.21 per eV per atom."]}, "run_times": {"this_calculation": ["Drawing of randomly displaced supercells: 1 s on 4 vCPUs (AMD EPYC).", "r²SCAN single point, with its SCF unconverged, 78 runs (spin-polarised): from 12 min (48 atoms, 50 k-points) to 1.8 h (80 atoms, 45 k-points) on 16 vCPUs, summing to 68 h.", "r²SCAN single point, 4 runs (spin-polarised): from 22 min (48 atoms, 24 k-points) to 87 min (80 atoms, 45 k-points) on 16 vCPUs, summing to 3.1 h.", "r²SCAN single point, 30 runs (spin-polarised): from 14 min (48 atoms, 60 k-points) to 91 min (80 atoms, 24 k-points) on 32 vCPUs, summing to 18 h.", "Together these used 1721 vCPU-hours."]}}